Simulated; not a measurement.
{"formula": "ZrBe13", "space_group": "Fm-3c", "property": "optical response and colour of a metal", "method": {"name": "r²SCAN", "program": "dft", "known_error": "In our tests on 21 metals, its reflectance near 633 nm missed the measured one by 4 percentage points in the median, but by 19 to 28 in copper, TiN and AuAl₂, and in an earlier test by 38 in VN."}, "notes": ["The spectrum is that of independent particles, without local fields or spin–orbit coupling. The free electrons' damping isn't calculated, but taken as 0.1 eV. The transitions between bands are smeared by 0.1 eV, and their lifetimes, which would smooth peaks and dips, are left out.", "A reflectance is a flat surface's at normal incidence, and the colour is that of its mirror reflection in daylight. They and ε are means over polarisations. The film is free-standing and has that mean ε, and the sunlight is AM1.5G. The sphere is far smaller than the wavelength, and a value for a range is a mean over photon energy.", "The lowest plasmon is taken as the first energy at which ε₁ rises through zero with an ε₂ under 2, or under 5 if that zero is sharp. The strongest peak of energy loss can lie far higher. Over 8 eV ε₁ often grazes zero, so the plasmon can be many eV wide, and another zero could have counted. Its energy hasn't been tested against measurement."], "values": {"unscreened_plasma_energy_of_free_electrons_eV": 4.28, "lowest_plasmon_eV": 18.61, "interband_onset_eV": null, "reflectance_percent": {"450 nm": 48, "550 nm": 48, "633 nm": 45, "650 nm": 44}, "permittivity_at_633_nm": {"ε1": 8.8, "ε2": 16}, "interband_ε2": {"0.5 eV": 81, "0.75 eV": 40, "1 eV": 13, "1.25 eV": 9.6, "1.5 eV": 12, "2 eV": 16, "3 eV": 16, "5 eV": 11}, "colour_CIELAB": {"L*": 75, "a*": -2, "b*": -1, "C*": 3}, "sunlight_absorbed_by_an_opaque_piece_percent": 46, "daylight_through_a_10_nm_film_percent": 24, "absorption_of_a_small_sphere_in_water_um2_per_um3": {"400 to 700 nm": 12, "700 to 1350 nm": 8.7}, "mean_interband_ε2_from_800_to_2500_nm": 26}, "structure": {"cell": {"a": 9.993}, "sites": [["Zr", "8a", 0.25, 0.25, 0.25], ["Be", "8b", 0, 0, 0], ["Be", "96i", 0, 0.1155, 0.1774]], "relaxed_in": "r²SCAN", "starting_structure": "a calculated one from the Materials Project"}, "ground_state": {"method": "r²SCAN", "program": "dft", "energy_above_hull_meV_per_atom": 0, "magnetic_order": "none"}, "notes_on_the_results": {"notes": ["The mean ε₁ first rises through zero at 1.37 eV, but with an ε₂ of 11 that is too damped to count as a plasmon. The lowest zero that is sharp, or has little loss, is the plasmon at 18.61 eV.", "Up to 8 eV, the mean ε₂ of the transitions between bands has local peaks of 19 at 2.4 eV, 17 at 4.2 eV and 8.4 at 7.0 eV. It is already over 1 at 0.3 eV, the lowest energy that is looked at, so no onset is given. A clear window, in which it stays under 1 just above the plasmon, is looked for only where the plasmon lies under 5 eV.", "Between 0.5 and 5 eV, a small sphere of it in water absorbs with its most prominent peak at 1.28 eV, where its cross-section for each volume is 13 μm² per μm³ and ε is −3.4 + 11i. By 5 eV that cross-section has risen further, to 47. The sphere's plasmon needs ε₁ near −3.5 and a small ε₂."]}, "run_times": {"this_property": ["r²SCAN single point with independent-particle optics (28 atoms, 6×6×6 k-mesh, 98 empty bands): 3.2 min on 4 vCPUs (AMD EPYC)."]}}